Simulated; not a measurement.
{"formula": "CsInMo2O8", "space_group": "P-3m1", "property": "refractive index and optical absorption", "method": {"name": "r²SCAN by independent particles, moved to HSE06's gap, without excitons, local fields, phonons or spin–orbit coupling", "program": "dft", "known_error": "In our tests on 54 crystals with direct gaps over 1.2 eV, it missed the refractive index measured below the gap by 3% on average, while Abbe numbers were about a quarter too high, and absorption near the edge was often only half the measured."}, "notes": ["The onsets share the error of HSE06's gap. In our tests on 35 oxides of early transition metals to which it gave over 4 eV, HSE06's gap was always wider than the measured one, mostly an edge of absorption, by 1.0 eV on average.", "The remaining notes are on the crystal's structure and ground state.", "In a wide-gap oxide of Ti, V, Nb, Ta, Mo or W, the gap in r²SCAN is typically 0 to 15% below the measured edge of absorption, by our tests."], "values": {"refractive_index_at_long_wavelengths": 1.78, "electronic_permittivity": 3.15, "refractive_index_at_589_nm": 1.81, "refractive_index_at_589_nm_by_polarisation": {"across c": 1.8, "along c": 1.83}, "birefringence_at_long_wavelengths": 0.031, "birefringence_at_589_nm": 0.033, "abbe_number": 33, "onset_of_direct_absorption_at_1_per_μm_eV": 5.88, "onset_above_band_gap_eV": 0.13, "onset_of_direct_absorption_at_10_per_μm_eV": 5.97, "direct_absorption_at_589_nm_per_μm": 0, "efficiency_of_an_ideal_solar_cell_0.5_μm_thick_by_direct_absorption_percent": 0.0}, "structure": {"cell": {"a": 5.88, "c": 8.112}, "sites": [["Cs", "1a", 0, 0, 0], ["In", "1b", 0, 0, 0.5], ["Mo", "2d", "1/3", "2/3", 0.2744], ["O", "2d", "1/3", "2/3", 0.0622], ["O", "6i", 0.1673, 0.8327, 0.342]], "relaxed_in": "r²SCAN", "starting_structure": "a calculated one from the Open Quantum Materials Database"}, "ground_state": {"method": "r²SCAN", "program": "dft", "energy_above_hull_meV_per_atom": 0, "magnetic_order": "none"}, "notes_on_the_results": {"notes": ["Every transition is moved up by 1.08 eV, which makes the least direct gap 5.75 eV, as in HSE06. That is also its band gap.", "The transition across r²SCAN's least direct gap, at M, is forbidden or nearly so: its Kane energy 2|p|²/m is under 0.01 eV. The first transition at that point whose mean Kane energy is 1 eV or more lies 0.32 eV higher.", "The polarisations' onsets lie close together: their spread, from where one reaches 1 per μm to where all do, is 0.02 eV.", "Up to 13 eV, the mean ε₂, smoothed by 0.1 eV, has 5 peaks, of which the lowest in energy and the most prominent are 5.4 at 6.4 eV, 4.9 at 8.6 eV, 3.8 at 10.6 eV and 2.1 at 12.1 eV."]}, "run_times": {"this_property": ["HSE06 single point with band energies (12 atoms, 36 k-points, bands at 4 k-points): 30 s on 16 vCPUs (Intel Xeon).", "r²SCAN single point with independent-particle optics (12 atoms, 100 k-points, 106 bands, k·p interpolation between the k-points): 22 s on 4 vCPUs (AMD EPYC).", "r²SCAN single point with independent-particle optics (12 atoms, 100 k-points, 1 k-point for the optics, 38 empty bands): 13 s on 4 vCPUs (Intel Xeon).", "Together these used 10 vCPU-minutes."]}}